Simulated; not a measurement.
{"formula": "Cs2Po", "space_group": "Fm-3m", "property": "refractive index and optical absorption", "method": {"name": "r²SCAN with spin–orbit coupling, by independent particles, with the shift that would give HSE06's gap without the coupling, and without excitons, local fields or phonons", "program": "dft", "known_error": "In our tests it missed 15 measured gaps of compounds of Tl, Pb or Bi by 0.4 eV on average, mostly too low, and eight refractive indices were 4% too high."}, "notes": ["Each transition is smeared by 0.1 eV, which limits how well an onset is placed.", "The remaining notes are on the crystal's structure and ground state.", "Nearly all the compounds of Po from which the hull is built are copies of like elements' compounds, so a missing competing phase is likelier than usual.", "Without spin–orbit coupling, the gap in r²SCAN+rVV10 of a compound of Pb, Bi or Po can be far wider than the real one, as it is in PbTe and Bi₂Te₃.", "With spin–orbit coupling a gap in r²SCAN+rVV10 is usually too narrow, so it needn't be nearer the real one than the gap without."], "caution": "Some of these results are doubtful; see the notes after them.", "structure": {"cell": {"a": 9.04}, "sites": [["Cs", "8c", 0.25, 0.25, 0.25], ["Po", "4a", 0, 0, 0]], "relaxed_in": "r²SCAN+rVV10", "starting_structure": "a guess, made by putting other elements into another crystal's structure, with its cell estimated from like compounds, by learned potentials and a fit to DFT's volumes"}, "values": {"refractive_index_at_long_wavelengths": 2.02, "electronic_permittivity": 4.07, "refractive_index_at_589_nm": 2.37, "abbe_number": null, "onset_of_direct_absorption_at_1_per_μm_eV": 2.11, "onset_above_band_gap_eV": 0.46, "onset_of_direct_absorption_at_10_per_μm_eV": 2.75, "direct_absorption_at_589_nm_per_μm": 0, "efficiency_of_an_ideal_solar_cell_0.5_μm_thick_by_direct_absorption_percent": 14.5}, "ground_state": {"method": "r²SCAN+rVV10", "program": "dft", "energy_above_hull_meV_per_atom": 25, "magnetic_order": "none"}, "notes_on_the_results": {"notes": ["Every transition is moved up by 0.32 eV, which without the coupling would make the least direct gap 2.61 eV, as in HSE06. The coupling narrows r²SCAN's least direct gap by 0.50 eV, to 1.79 eV, which the shift makes 2.11 eV. It narrows r²SCAN's band gap by 0.53 eV, and the same change turns the 2.17 eV in HSE06 into 1.65 eV.", "Up to 9 eV, the mean ε₂, smoothed by 0.1 eV, has peaks of 5.1 at 3.1 eV, 6.2 at 4.1 eV, 4.9 at 6.0 eV and 1.7 at 7.7 eV.", "The index rises by 0.2298 from 656 to 486 nm, for an Abbe number of 6.0, which doesn't count, since the crystal absorbs at or near those wavelengths.", "Sunlight (AM1.5G) offers 24.1 mA/cm² above the band gap of 1.65 eV, of which a film 500 nm thick on a mirror, with no reflection at its front, absorbs 11.9 by direct transitions. With only the radiative loss of a perfect absorber with that gap, a film's efficiency would be 14.5%. With so indirect a gap a real film also absorbs with a phonon's help, as silicon does, and could be far more efficient.", "Without the coupling, by the same functional and shift, absorption would reach 1 per μm at 2.61 eV, which is 0.44 eV above its band gap of 2.17 eV; the index at 589 nm would be 2.14; a film's efficiency would be 8.2%.", "The remaining notes are on the crystal's structure and ground state.", "The crystal lies 25 meV per atom above another structure of this formula, one built by analogy with a form of Rb₂Te, in space group P6_3/mmc."]}, "run_times": {"this_property": ["r²SCAN single point, 2 runs (3 atoms): 2 s (6×6×6 k-mesh) and 4 s (4×4×4 k-mesh) on 4 vCPUs (Intel Xeon).", "r²SCAN single point with band energies, 3 runs (3 atoms, 4×4×4 k-mesh): from 3 s (bands at 12 k-points) to 6 s (bands at 32 k-points) on 4 vCPUs (Intel Xeon), summing to 12 s.", "HSE06 single point (3 atoms, 4×4×4 k-mesh): 9 s on 16 vCPUs (Intel Xeon).", "r²SCAN+SOC single point with band energies (3 atoms, 4×4×4 k-mesh, with a search for the band edges over many further k-points): 13 s on 16 vCPUs (Intel Xeon).", "r²SCAN+SOC single point with independent-particle optics (3 atoms, 5×5×5 k-mesh, 30×30×30 k-mesh for the optics, 60 empty bands): 13 min on 16 vCPUs (Intel Xeon).", "r²SCAN single point with independent-particle optics (3 atoms, 5×5×5 k-mesh, 30×30×30 k-mesh for the optics, 30 empty bands): 71 s on 16 vCPUs (Intel Xeon).", "r²SCAN single point with independent-particle optics (3 atoms, 5×5×5 k-mesh, 30 empty bands, k·p interpolation between the k-points): 27 s on 4 vCPUs (Intel Xeon).", "Together these used 3.8 vCPU-hours."]}}